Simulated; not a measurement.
{"formula": "AgTiVO5", "space_group": "C2/c", "property": "band gap", "method": {"name": "HSE06, without phonons or spin–orbit coupling, but for the values that name the coupling", "program": "dft", "known_error": "In our tests on 25 oxides of early transition metals to which it gave 2 to 4 eV, HSE06 missed the measured gap, mostly an edge of absorption, by 0.4 eV on average, and was usually too wide."}, "notes": ["HSE06's band edges were sought on its k-mesh, at points where the ground state's bands lie at or near their edges, and where its own levels pointed to a narrower gap. So a place that symmetry doesn't fix is usually taken from those bands, and is only rough.", "Coordinates of k are in the reciprocal axes of the conventional cell."], "values": {"band_gap_eV": 2.78, "gap_type": "indirect", "valence_top_at": "near k = (0.22, 0.29, −0.17)", "conduction_bottom_at": "zone-boundary point k = (0, 1, 0)", "least_direct_gap_eV": 2.85, "least_direct_gap_at": "Γ", "band_gap_with_spin_orbit_eV": 2.74}, "structure": {"cell": {"a": 6.849, "b": 8.91, "c": 7.201, "beta": 113.61}, "sites": [["Ag", "4e", 0, 0.3223, 0.25], ["Ti", "4a", 0, 0, 0], ["V", "4e", 0, 0.6787, 0.25], ["O", "4e", 0, 0.061, 0.25], ["O", "8f", 0.0977, 0.2067, 0.6161], ["O", "8f", 0.1994, 0.4328, 0.9123]], "relaxed_in": "r²SCAN", "starting_structure": "a calculated one from the Alexandria database"}, "ground_state": {"method": "r²SCAN", "program": "dft", "energy_above_hull_meV_per_atom": 27, "band_gap_eV": 1.61, "magnetic_order": "none"}, "notes_on_the_results": {"notes": ["The gap with spin–orbit coupling is HSE06's, less the 0.04 eV that the coupling takes from the gap in r²SCAN on this structure."]}, "run_times": {"this_property": ["HSE06 single point with band energies (16 atoms, 48 k-points, bands at 6 k-points): 27 s on 16 vCPUs (AMD EPYC).", "r²SCAN+SOC single point with band energies (16 atoms, 48 k-points, with a search for the band edges over many further k-points): 22 s on 16 vCPUs (AMD EPYC).", "Together these used 13 vCPU-minutes.", "Of these, the runs added for a study of the band edges with spin–orbit coupling (methods run: r²SCAN+SOC) used 5.9 vCPU-minutes.", "A calculation may also rest on runs that weren't added for it."]}}